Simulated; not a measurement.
{"formula": "Mg2AgZnGa", "space_group": "P2_1/m", "property": "plasma frequency and Fermi velocity", "method": {"name": "r²SCAN", "program": "The DFT code and BoltzTraP2 26.3.1", "known_error": "In our tests on 28 metals, its plasma frequencies missed the measured ones by 13% in the median and were mostly too high, most of all in the magnets Fe and FeSn, at 1.7 and 2.6 times the measured."}, "notes": ["BoltzTraP2 interpolated the bands from 2321 irreducible k-points. The sums over the Fermi surface are at 300 K, without spin–orbit coupling. The plasma frequency is Drude's, unscreened. All electrons are taken to have one mean free path λ, which isn't calculated. Correlations that make electrons heavier are left out."], "values": {"plasma_frequency_eV": 5.71, "rms_fermi_velocity_1e5_m_per_s": 9.36, "resistivity_times_mean_free_path_1e-16_ohm_m2": 15.2, "lowest_plasma_frequency_eV": 4.7, "highest_plasma_frequency_eV": 6.24, "resistivity_times_mean_free_path_along_best_axis_1e-16_ohm_m2": 13.0, "resistivity_times_mean_free_path_along_worst_axis_1e-16_ohm_m2": 21.1}, "structure": {"cell": {"a": 6.419, "b": 4.293, "c": 6.887, "beta": 107.81}, "sites": [["Mg", "2e", 0.0348, 0.25, 0.1832], ["Mg", "2e", 0.6127, 0.25, 0.375], ["Ag", "2e", 0.6768, 0.25, 0.8007], ["Zn", "2e", 0.0435, 0.25, 0.6023], ["Ga", "2e", 0.3337, 0.25, 0.9468]], "relaxed_in": "r²SCAN", "starting_structure": "a calculated one from the Alexandria database"}, "ground_state": {"method": "r²SCAN", "program": "dft", "energy_above_hull_meV_per_atom": 59, "magnetic_order": "none"}, "notes_on_the_results": {"notes": ["The plasma frequency is 6.24 eV along b, 6.07 normal to the bc plane and 4.70 along c, with a root mean square of 5.71. On their own k-mesh, these sums have 0.26 states per eV and atom at the Fermi level.", "The resistivity times λ is 13.0 × 10⁻¹⁶ Ω m² along b, 13.6 normal to the bc plane and 21.1 along c, with a harmonic mean of 15.2."]}, "run_times": {"this_property": ["r²SCAN single point with band energies, 8 runs (10 atoms, 240 k-points): from 11 s (bands at 126 k-points) to 35 s (bands at 1,160 k-points) on 16 vCPUs (AMD EPYC), summing to 2.6 min.", "BoltzTraP2, band interpolation and Boltzmann transport, 4 runs (10 atoms): from 10 s (6 bands, 126 irreducible k-points) to 36 s (6 bands, 2,321 irreducible k-points) on 4 vCPUs (AMD EPYC), summing to 74 s.", "Together these used 47 vCPU-minutes."]}}